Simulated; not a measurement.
{"formula": "Ta2NiTe7", "space_group": "C2/m", "property": "relaxed structure and formation energy", "method": {"name": "r²SCAN+rVV10", "program": "dft", "known_error": "On layered crystals in our tests, it missed measured formation enthalpies by 0.08 eV per atom and volumes by 1.9% on average. Its competing phases and elements may have used any of our builds. Put on one zero, their energies agreed within 0.13 meV per atom in nine of ten, but about one magnetic run in fifty ended in another state."}, "notes": ["The values with spin–orbit coupling rest on a further run, with no atom moved. All the others leave it out.", "The hull is built from a list of measured and predicted phases of these elements, in the same method. Most of those were relaxed by a learned potential and then loosely by DFT, which in a few left the potential's cell as it was.", "In our tests the cohesive energies of 22 transition metals missed by 0.4 eV per atom on average, and a compound carries its elements' errors in proportion.", "The states at the Fermi level are averaged over about 0.1 eV.", "A label such as Ta1 counts that element's sites, in the structure's order.", "The formation energy is relative to ferromagnetic fcc Ni, bcc Ta and trigonal Te.", "Our list of phases has no other structure of this formula, so none was compared."], "values": {"formation_energy_eV_per_atom": -0.336, "energy_above_hull_meV_per_atom": 20, "cohesive_energy_eV_per_atom": 4.25, "band_gap_eV": 0.0, "states_at_fermi_level_per_eV_per_atom": 0.14, "unenhanced_sommerfeld_coefficient_mJ_per_K2_per_mol_of_atoms": 0.34, "density_g_per_cm3": 8.1, "volume_Å3_per_atom": 26.95, "magnetic_order": "none", "formation_energy_with_spin_orbit_eV_per_atom": -0.332, "band_gap_with_spin_orbit_eV": 0.0, "states_at_fermi_level_with_spin_orbit_per_eV_per_atom": 0.14, "dimensions_of_bonding": 2, "is_polar": false, "nearest_neighbours_Å": {"Ni–Te": 2.59, "Ta–Te": 2.67}, "neighbours": {"Ni": "6 Te (5 at 2.59 and 1 at 2.98 Å) and 2 Ta at 3.08 Å [NiTe₆ octahedron, uneven bonds, angles 75 to 112°]", "Ta1": "6 Te at 2.67 to 2.91 Å and 2 Ni at 3.08 Å [TaTe₆ octahedron, angles 79 to 105°]", "Ta2": "8 Te at 2.81 to 2.97 Å", "Te1": "2 Ta at 2.85 Å and 1 Te at 2.87 Å", "Te2": "2 Ta at 2.81 Å, 1 Te at 2.87 Å and 1 Ni at 2.98 Å", "Te3": "3 Ta (2 at 2.84 and 1 at 2.91 Å)", "Te4": "2 Ni at 2.59 Å (92° apart), 1 Ta at 2.95 Å and 5 Te (2 at 3.39, 2 at 3.41 and 1 at 3.47 Å)", "Te5": "3 Ta (2 at 2.85 and 1 at 2.97 Å) and 2 Te at 3.39 Å", "Te6": "1 Ni at 2.59 Å and 2 Ta at 2.74 Å", "Te7": "2 Ni at 2.59 Å and 1 Ta at 2.67 Å"}, "shortest_distances_of_other_pairs_Å": {"Ni–Ni": 3.71, "Ta–Ta": 3.71}, "lowest_mixture_of_other_formulas": [{"formula": "TaNiTe5", "space_group": "Cmcm", "share_of_atoms": 0.7, "formation_energy_eV_per_atom": -0.324, "structure_is_from": "the Materials Project"}, {"formula": "TaTe2", "space_group": "C2/m", "share_of_atoms": 0.3, "formation_energy_eV_per_atom": -0.428, "structure_is_from": "the Materials Project"}], "energy_above_that_mixture_meV_per_atom": 20}, "structure": {"cell": {"a": 15.469, "b": 3.709, "c": 20.006, "beta": 110.09}, "sites": [["Ni", "4i", 0.1908, 0, 0.2027], ["Ta", "4i", 0.2698, 0, 0.9061], ["Ta", "4i", 0.3506, 0, 0.6045], ["Te", "4i", 0.0197, 0, 0.4147], ["Te", "4i", 0.0656, 0, 0.2873], ["Te", "4i", 0.1423, 0, 0.9845], ["Te", "4i", 0.2454, 0, 0.7029], ["Te", "4i", 0.2976, 0, 0.447], ["Te", "4i", 0.3463, 0, 0.1803], ["Te", "4i", 0.4191, 0, 0.8683]], "relaxed_in": "r²SCAN+rVV10", "before_relaxation": {"source": "a calculated one from the Open Quantum Materials Database", "space_group": "C2/m", "cell": {"a": 15.667, "b": 3.72, "c": 20.089, "beta": 109.08}, "sites": [["Ni", "4i", 0.191, 0, 0.2031], ["Ta", "4i", 0.2691, 0, 0.9047], ["Ta", "4i", 0.351, 0, 0.603], ["Te", "4i", 0.0204, 0, 0.4178], ["Te", "4i", 0.0672, 0, 0.289], ["Te", "4i", 0.1446, 0, 0.9861], ["Te", "4i", 0.2459, 0, 0.7022], ["Te", "4i", 0.2957, 0, 0.4458], ["Te", "4i", 0.3463, 0, 0.1799], ["Te", "4i", 0.4184, 0, 0.8665]]}}, "notes_on_the_results": {"notes": ["DFT reaches this structure both by itself and after a learned potential has taken the relaxation's first steps. No distortion of lower symmetry was looked for, except any that an order of spins or orbitals brings, so the crystal may be unstable against one.", "Through its 6 Te, Ni shares edges with 2 Ni and 4 Ta. Through its 6 Te, Ta1 shares edges with 2 Ni and 4 Ta. Through its 8 Te, Ta2 shares faces with 2 Ta, and edges with 2 Ni and 2 Ta.", "The strongest bonds, judged by their lengths, form layers, and the shortest contact between those is Te–Te at 3.67 Å.", "No lower state came from starting with parallel or opposed spins.", "It has no gap, as the valence and conduction bands overlap, by at least 0.32 eV.", "With spin–orbit coupling it has no gap, as the valence and conduction bands overlap by at least 0.20 eV. Without it there is none, as they overlap by at least 0.32 eV. The two overlaps come from different k-points, so a change in them needn't all be the coupling's."]}, "run_times": {"relaxation_and_ground_state": ["The learned potential PET-OMat, first guess at the structure, which DFT may not use (20 atoms): 9 s on 4 vCPUs (AMD EPYC).", "r²SCAN+rVV10 single point, 13 runs: from 14 s (20 atoms, 60 k-points, light settings) to 2.2 min (40 atoms, 40 k-points, spin-polarised, light settings) on 16 vCPUs (Intel Xeon), summing to 9.2 min.", "r²SCAN+rVV10 relaxation, 4 runs (20 atoms): from 19 s (40 k-points, 7 steps) to 2.2 min (216 k-points, 8 steps) on 16 vCPUs (Intel Xeon), summing to 5.0 min.", "r²SCAN+rVV10 single point with band energies, 3 runs (20 atoms, 96 k-points): from 25 s (bands at 16 k-points) to 92 s (bands at 155 k-points) on 16 vCPUs (Intel Xeon), summing to 2.5 min.", "r²SCAN+rVV10 single point with density of states (20 atoms, 45 k-points, 360-point k-mesh for the density of states): 50 s on 16 vCPUs (Intel Xeon).", "r²SCAN+rVV10+SOC single point with density of states (20 atoms, 45 k-points, 360-point k-mesh for the density of states): 2.8 min on 16 vCPUs (Intel Xeon).", "r²SCAN+rVV10+SOC single point with band energies (20 atoms, 45 k-points, bands at 12 k-points): 56 s on 16 vCPUs (AMD EPYC).", "Together these used 5.7 vCPU-hours."]}}